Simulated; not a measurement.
{"formula": "Ba2RuIrO6", "space_group": "R-3m", "property": "lattice thermal conductivity", "of": {"temperature_K": 300}, "method": {"name": "harmonic phonons by finite displacements in r²SCAN", "program": "Our DFT code for the forces and phonopy 4.13 for the interpolation, with our own scripts for the force constants and sums", "known_error": "In our tests of r²SCAN, 11 of 136 crystals with a measured structure had an imaginary mode, and in 7 crystals whose lowest mode was at 20i to 73i cm⁻¹, VASP's lay within 9 cm⁻¹ of it."}, "notes": ["Wavevectors q are in the reciprocal axes of the conventional cell.", "The values leave out spin–orbit coupling.", "The remaining notes are on the crystal's structure and ground state.", "The magnetic orders were compared without spin–orbit coupling, which is strong on Ru, and can change which is lowest.", "r²SCAN can choose the wrong magnetic order, or give one to a crystal that really has none."], "caution": "Some of these results are doubtful; see the notes after them.", "structure": {"cell": {"a": 5.745, "c": 28.888}, "sites": [["Ba", "6c", 0, 0, 0.1252], ["Ba", "6c", 0, 0, 0.2887], ["Ru", "6c", 0, 0, 0.4097], ["Ir", "3a", 0, 0, 0], ["Ir", "3b", 0, 0, 0.5], ["O", "18h", 0.1544, 0.8456, 0.4539], ["O", "18h", 0.1648, 0.8352, 0.0401]], "relaxed_in": "r²SCAN", "starting_structure": "a calculated one from the Alexandria database"}, "values": {"conductivity_W_per_m_K": null}, "ground_state": {"method": "r²SCAN", "program": "our DFT code", "energy_above_hull_meV_per_atom": 7, "magnetic_order": "antiferromagnetic", "kind_of_order_is_decided_in_this_method": false}, "notes_on_the_results": {"notes": ["No conductivity was calculated, since the Boltzmann equation needs every phonon to be real.", "There are imaginary modes at 2 of the 4 wavevectors that were calculated. The lowest calculated mode is 62i cm⁻¹ at q = (0, 0, 3/2). It has 81% of its kinetic energy on O and 15% on Ir. O moves furthest. So the crystal would distort at 0 K, unless zero-point motion prevents it. Heat can make such a structure stable, which harmonic phonons can't show.", "The remaining notes are on the crystal's structure and ground state.", "The magnetic order is undecided, since a last start reached a state below the one that is given, and no other orders were tried there.", "Relaxed from bonds that are long and short in turn from ion to ion, which the starting structure's symmetry forbids, the crystal reaches a state with opposed spins that lies 23 meV per Ru below the state that is given, with a gap of about 0.6 eV. That shifts atoms by up to 0.30 Å, and the gain includes any tilts or other moves that come with it. So it would distort, and the values are the undistorted crystal's.", "Without a U, the gap in r²SCAN of a compound with moments on an open d shell can be several times too narrow."]}, "run_times": {"this_property": ["Our DFT code, r²SCAN single point, 65 runs (spin-polarised): from 39 s (20 atoms, 256 k-points) to 7.3 min (40 atoms, 128 k-points) on 16 vCPUs, summing to 3.4 h.", "Our DFT code, PBEsol+U single point, 10 runs (20 atoms, spin-polarised): from 10 s (25 k-points, light settings) to 53 s (196 k-points) on 4 vCPUs (AMD EPYC), summing to 4.3 min.", "Our DFT code, PBEsol+U search for the lowest filling of the orbitals, 2 runs (20 atoms, 16 k-points, spin-polarised, light settings): 12 to 25 s each on 4 vCPUs (AMD EPYC).", "Our DFT code, PBEsol+U relaxation (20 atoms, 64 k-points, spin-polarised, 7 steps): 21 s on 16 vCPUs (AMD EPYC).", "Our DFT code, PBEsol+U single point with band energies, 3 runs (20 atoms, 196 k-points, spin-polarised): from 18 s (bands at 15 k-points) to 35 s (bands at 69 k-points) on 16 vCPUs (AMD EPYC), summing to 78 s.", "phonopy, phonon spectrum and thermal properties from given force constants (20 atoms): 3 s on 4 vCPUs (AMD EPYC).", "phonopy, phonon density of states from given force constants (20 atoms): 2 s on 4 vCPUs (AMD EPYC).", "Together these used 56 vCPU-hours."]}}